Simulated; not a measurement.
{"formula": "Rb3Ac2BiS6", "space_group": "C2/m", "property": "point defect", "of": {"defect": "Mg on Ac's site"}, "method": {"name": "HSE06 supercell at one k-point, with the atoms held where r²SCAN+rVV10 left them after a search in PBEsol, and corrected for its size", "program": "VASP 6.6.1, with our DFT code for the band gap and the permittivities, and pydefect 0.10.1 for the correction", "known_error": "Only two deep acceptors' levels were checked, which were 0.06 and 0.13 eV deeper than measured."}, "notes": ["Charges from +3 to −1 were calculated, in a supercell of 48 atoms whose images lie 11.8 Å apart. There, at one mean-value k-point, away from Γ, VASP relaxed 18 defect structures with PBEsol, and then, with r²SCAN+rVV10, the best at each charge that the defect held. A relaxation stops, often at its first step in the second functional, once it is predicted to gain under 4 meV more in the first or 8 meV in the second, and that gain is counted. One that runs out of steps may have up to 50 meV left. The size correction (after Kumagai and Oba) uses a static permittivity of 9 to 22 by axis.", "This Mg has no valence electron left to give once the defect's charge is −1, so at +1 and +3 the further holes are on the host's atoms. Only the nearest neighbours are listed, so longer bonds may be left out.", "In such a compound of Bi, HSE06's gap may be too wide as well as too narrow, and the levels' depths err with it.", "The remaining notes are on the crystal's structure and ground state.", "Without spin–orbit coupling, the gap in r²SCAN+rVV10 of a compound of Pb, Bi or Po can be far wider than the real one, as it is in PbTe and Bi₂Te₃.", "With spin–orbit coupling a gap in r²SCAN+rVV10 is usually too narrow, so it needn't be nearer the real one than the gap without."], "caution": "Some of these results are doubtful; see the notes after them.", "structure": {"cell": {"a": 7.508, "b": 13.004, "c": 8.04, "beta": 108.14}, "sites": [["Rb", "2a", 0, 0, 0], ["Rb", "4g", 0, 0.3337, 0], ["Bi", "2d", 0, 0.5, 0.5], ["Ac", "4h", 0, 0.1667, 0.5], ["S", "4i", 0.2467, 0, 0.7055], ["S", "8j", 0.2295, 0.3391, 0.7059]], "relaxed_in": "r²SCAN+rVV10", "starting_structure": "a calculated one from the Alexandria database"}, "values": {"host_band_gap_eV": 3.76, "stable_charges": null, "transition_levels": [{"charges": "+3/+1", "above_valence_band_eV": null, "below_conduction_band_eV": null}, {"charges": "+1/-1", "above_valence_band_eV": 1.03, "below_conduction_band_eV": 2.72}]}, "ground_state": {"method": "r²SCAN+rVV10", "program": "our DFT code", "energy_above_hull_meV_per_atom": 3, "magnetic_order": "none"}, "notes_on_the_results": {"notes": ["VASP then ran HSE06 on five of the defect's structures and on the perfect cell, with the atoms held. Those are the states that were stable in r²SCAN or might become so, and the hybrid hasn't tested any other charge. The valence-band top is the perfect cell's highest level, moved by r²SCAN's step from its k-point to the true top, and the gap of 3.8 eV is HSE06's by our DFT code. These values leave out spin–orbit coupling, which narrows the ground state's gap by 0.53 eV.", "As the Fermi level rises through the gap, the defect's charge seems to go from +3 to +1, then −1. (+3/+1) isn't settled: at a charge of +2, its electron might trap itself in so polar a crystal, and no distortion that would trap it was calculated. Whatever that state's energy, the charges +3 and +1 cross 1.01 eV above the valence-band top and 2.75 eV below the conduction-band bottom. The charge of +1 may not be stable at all, since the state at a charge of +2 may lie lower. (+1/−1) lies 1.03 eV above the valence-band top and 2.72 eV below the conduction-band bottom. It takes more than one electron at once (negative U), and there the charge 0 lies 0.57 eV higher.", "Counting from the valence-band top, the study from r²SCAN+rVV10's energies, in the same gap, has (+3/−1) unsettled at 0.86 eV.", "At a charge of −1, it has 6 S at 2.77 to 2.82 Å, where Ac had 6 S at 2.99 Å. At a charge of +1, it has 6 S at 2.53 to 2.85 Å, where Ac had 6 S at 2.99 Å, and lies 0.5 Å off the site, and 2 S atoms have moved 0.9 to 1.0 Å towards the defect's site, and two S have formed a bond of 2.13 Å. At a charge of +3, it has 4 S at 2.41 to 2.48 Å, where Ac had 6 S at 2.99 Å (of which 2 S are now 3.40 to 3.44 Å away), and lies 1.1 Å off the site, and one S atom has moved 2.3 Å towards the defect's site, and two S have formed a bond of 2.08 Å."]}, "run_times": {"this_property": ["Our DFT code, r²SCAN single point, 2 runs (12 atoms): 9 s (3×3×3 k-mesh) and 23 s (5×5×5 k-mesh) on 4 vCPUs (AMD EPYC).", "Our DFT code, r²SCAN single point with band energies, 3 runs (12 atoms, 3×3×3 k-mesh): from 13 s (bands at 75 k-points) to 14 s (bands at 78 k-points) on 16 vCPUs (AMD EPYC), summing to 40 s.", "Our DFT code, r²SCAN single point with band energies (12 atoms, 63 k-points, bands at 4 k-points): 28 s on 4 vCPUs (AMD EPYC).", "Our DFT code, HSE06 single point with band energies (12 atoms, 18 k-points, bands at 6 k-points): 3.9 min on 16 vCPUs (AMD EPYC).", "Our DFT code, r²SCAN DFPT Γ-point phonons, permittivity and Born charges with their ground state (12 atoms, 3×3×3 k-mesh, 4×4×4 k-mesh for the field's response in a reduced basis, 384-point k-mesh for the sum of the electric susceptibility): 3.8 min on 16 vCPUs (AMD EPYC).", "pydefect, finite-size charge corrections, 28 runs: 2 to 3 s each on 4 vCPUs, summing to 57 s.", "Its runs, timed or not, include those on the perfect crystal, and the semilocal search for the defect's structures."]}}